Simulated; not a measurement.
{"formula": "C6H6AgClN4O4", "space_group": "P-1", "property": "Seebeck coefficient against doping and temperature", "of": {"carriers": "holes"}, "method": {"name": "Boltzmann equation at a constant relaxation time, on HSE06's bands with spin–orbit coupling, as our own script fitted them to its levels and r²SCAN's", "program": "The DFT code and BoltzTraP2 26.3.1", "known_error": "In our only tests with gaps over 1 eV in r²SCAN, on three oxides and TiCoSb, whose gaps reach 2.2 eV, it fell short of all 14 measured coefficients, typically by a third. Our checks add no k-points between the lines that a note describes, so a value can occasionally be off by several times what they show, above all where many bands cross near an edge, as in a supercell."}, "notes": ["Each mass is that of one parabolic band with as many holes and the same conductivity or Seebeck coefficient.", "While one sign of carrier conducts, the coefficient depends on how the relaxation time changes with energy, and not on its length. The second set of values has scattering in proportion to the density of states, which in doped crystals missed measurements by more, nearly always falling short, and sometimes had the wrong sign.", "The highest power factor is sought among the dopings of 10¹⁷ to 10²¹ per cm³ that give the coefficient the carriers' own sign, and leave the Fermi level within 0.5 eV of the gap.", "Doping only moves the Fermi level in the static crystal's bands, which is crude at 10²¹ per cm³. Phonon drag and polarons are left out, and whether the crystal can be so doped or so heated isn't calculated.", "The remaining notes are on the crystal's structure and ground state.", "r²SCAN+rVV10 puts Cu's and Ag's filled d levels too high, so such a compound's gap is typically 0.6 to 1.1 eV too narrow, and can close."], "caution": "Some of these results are doubtful; see the notes after them.", "values": {"net_doping_per_cm3": [1e+18, 1e+19, 1e+20, 1e+21], "seebeck_coefficient_microvolt_per_K": {"300 K": [708, 510, 311, 118], "600 K": [761, 562, 364, 165], "900 K": [782, 584, 385, 183]}, "seebeck_coefficient_with_scattering_by_density_of_states_microvolt_per_K": {"300 K": [697, 498, 300, 106], "600 K": [764, 566, 368, 175], "900 K": [801, 602, 404, 208]}, "seebeck_coefficient_by_axis_microvolt_per_K": {"best conducting": {"300 K": [700, 501, 302, 106], "600 K": [762, 563, 366, 177], "900 K": [794, 596, 398, 198]}, "second": {"300 K": [723, 525, 328, 136], "600 K": [759, 561, 361, 145], "900 K": [762, 563, 364, 155]}, "third": {"300 K": [null, null, null, null], "600 K": [null, null, null, null], "900 K": [null, null, null, null]}}, "conductivity_over_relaxation_time_1e18_per_ohm_m_s": {"300 K": [0.0082, 0.082, 0.81, 7.3], "600 K": [0.0067, 0.067, 0.66, 6.1], "900 K": [0.0057, 0.057, 0.57, 5.3]}, "conductivity_over_relaxation_time_by_axis_1e18_per_ohm_m_s": {"best conducting": {"300 K": [0.016, 0.15, 1.5, 13], "600 K": [0.012, 0.12, 1.2, 11], "900 K": [0.011, 0.11, 1.0, 10]}, "second": {"300 K": [0.0089, 0.089, 0.89, 8.7], "600 K": [0.008, 0.08, 0.8, 7.2], "900 K": [0.0065, 0.065, 0.64, 5.6]}, "third": {"300 K": [null, null, null, null], "600 K": [null, null, null, null], "900 K": [null, null, null, null]}}, "fermi_level_below_the_valence_band_top_eV": {"300 K": [-0.16, -0.1, -0.04, 0.04], "600 K": [-0.37, -0.25, -0.13, 0.01], "900 K": [-0.58, -0.4, -0.22, -0.03]}, "conductivity_mass_in_electron_masses": {"300 K": [3.4, 3.4, 3.5, 3.8], "600 K": [4.2, 4.2, 4.2, 4.6], "900 K": [4.9, 4.9, 5.0, 5.3]}, "seebeck_mass_in_electron_masses": {"300 K": [5.3, 5.3, 5.2, 4.4], "600 K": [4.0, 4.0, 3.9, 3.5], "900 K": [3.1, 3.1, 3.1, 2.8]}, "highest_power_factor_over_relaxation_time_1e10_W_per_m_K2_s": {"300 K": 12, "600 K": 17, "900 K": 18}, "doping_at_that_power_factor_per_cm3": {"300 K": 5e+20, "600 K": 8e+20, "900 K": 9e+20}, "seebeck_coefficient_at_that_power_factor_microvolt_per_K": {"300 K": 177, "600 K": 188, "900 K": 194}, "gap_of_these_bands_eV": 4.73}, "structure": {"cell": {"a": 6.6, "b": 7.621, "c": 9.976, "alpha": 82.27, "beta": 74.84, "gamma": 78.73}, "sites": [["Ag", "2i", 0.2459, 0.045, 0.252], ["C", "2i", 0.2373, 0.1036, 0.5588], ["C", "2i", 0.2399, 0.9888, 0.948], ["C", "2i", 0.26, 0.8299, 0.6662], ["C", "2i", 0.2491, 1.0081, 0.688], ["C", "2i", 0.2602, 0.0774, 0.8133], ["C", "2i", 0.2971, 0.2468, 0.8269], ["O", "2i", 0.0801, 0.4186, 0.3008], ["O", "2i", 0.1873, 0.7018, 0.2226], ["O", "2i", 0.344, 0.5069, 0.3875], ["O", "2i", 0.424, 0.4347, 0.1541], ["N", "2i", 0.2426, 0.9917, 0.4657], ["N", "2i", 0.2564, 0.8262, 0.5329], ["N", "2i", 0.261, 0.0963, 0.0365], ["N", "2i", 0.2952, 0.2527, 0.9611], ["H", "2i", 0.2107, 0.8542, 0.9852], ["H", "2i", 0.2257, 0.2461, 0.529], ["H", "2i", 0.2659, 0.7166, 0.4818], ["H", "2i", 0.2755, 0.7084, 0.7343], ["H", "2i", 0.3338, 0.3492, 1.0066], ["H", "2i", 0.3244, 0.3601, 0.7513], ["Cl", "2i", 0.2565, 0.5162, 0.2663]], "relaxed_in": "r²SCAN+rVV10", "starting_structure": "a measured one from the Crystallography Open Database"}, "ground_state": {"method": "r²SCAN+rVV10", "program": "dft", "energy_above_hull_meV_per_atom": 611, "magnetic_order": "none"}, "notes_on_the_results": {"notes": ["The bands are r²SCAN's, corrected by a fit to HSE06's own levels at 49 k-points. Near the edges the fit misses a point that is left out of it by about 8 meV, on average.", "The bands have a gap of 4.73 eV, against a gap of 3.80 eV in r²SCAN with spin–orbit coupling.", "Within 0.3 eV of their top, the valence bands have maxima at the zone-boundary point k = (0, 0.5, 0) (one valley) and at the zone-boundary point k = (0, 0.5, 0) (one valley, 0.04 eV lower). Here k is in the reciprocal axes of the conventional cell. Valleys with a barrier of under 15 meV between them count as one. Where two bands cross, the interpolation can make the crossing look like a valley.", "The sums count the calculated bands' states within 1.2 eV of the band edges, with BoltzTraP2's limit on the Fermi function's argument (fd._FD_XMAX) set to 60. For the second set, our script finds the mean squared velocity at each energy in bins of 0.005 meV, on up to eight randomly shifted k-meshes.", "BoltzTraP2 interpolated the bands from 724 k-points that symmetry leaves distinct, and misses further points near the edges by about 1 meV. The crystal's lattice planes lie up to 9.6 Å apart, so each k-point near a band edge was put on a line of 12 across the zone, at right angles to those planes. As a check, the sums were repeated with lines of half as many, and with a Fourier series that is smoother from one line to the next, each time with other random shifts. That changes the given tables of Seebeck coefficients and conductivities by 2% or less, with a coefficient's size taken as at least 86 μV/K and at most 500. Any that it changes by over 5%, or doesn't give, is null, as is an axis's coefficient wherever its conductivity is. So is any mass or power factor that rests on one, or itself changes by over 10%, or whose best doping isn't settled. The values along an axis are null wherever it conducts under 2% as well as the best, since the fit's errors of a few meV can exceed the bands' own dispersion along it.", "The values without an axis are for grains of all orientations side by side. In so low a symmetry the axes are the conductivity's principal ones, which are found anew at each doping and temperature. It can conduct under 5% as well along the third as it does at best, so the coefficient there is of little use.", "The remaining notes are on the crystal's structure and ground state.", "Its volume ends 7% smaller than in the measured structure from which it began. The calculation leaves out thermal and zero-point expansion."]}, "run_times": {"this_property": ["r²SCAN single point, 2 runs (44 atoms): 9 s (18 k-points) and 18 s (90 k-points) on 16 vCPUs (AMD EPYC).", "r²SCAN single point with band energies, 3 runs (44 atoms, 18 k-points): from 9 s (bands at 15 k-points) to 24 s (bands at 114 k-points) on 16 vCPUs (AMD EPYC), summing to 50 s.", "r²SCAN+SOC single point with band energies, 7 runs (44 atoms, 18 k-points): from 19 s (bands at 23 k-points) to 2.9 min (bands at 75 k-points) on 16 vCPUs, summing to 8.4 min.", "Gaussian-process model of a hybrid's correction to the bands, 4 runs: 1 to 2 s each on 4 vCPUs (AMD EPYC), summing to 5 s.", "HSE06+SOC single point with band energies, 7 runs (44 atoms, 12 k-points, bands at 6 k-points, light settings): 97 s to 3.1 min each on 32 vCPUs (Intel Xeon), summing to 16 min.", "r²SCAN+SOC single point with band energies, 6 runs (44 atoms, 18 k-points): from 72 s to 3.3 min (both of those: bands at 71 k-points) on 16 vCPUs (Intel Xeon), summing to 16 min.", "BoltzTraP2, band interpolation and Boltzmann transport, 3 runs (44 atoms, 11 bands): from 8 s (364 irreducible k-points) to 10 s (724 irreducible k-points) on 4 vCPUs (AMD EPYC), summing to 27 s.", "BoltzTraP2, band interpolation and search for valleys (44 atoms, 11 bands, 305 irreducible k-points): 2 s on 4 vCPUs (AMD EPYC).", "Together these used 15 vCPU-hours."]}}